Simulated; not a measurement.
{"formula": "RbKSiS3", "space_group": "C2/m", "property": "refractive index and optical absorption", "method": {"name": "r²SCAN+rVV10 by independent particles, moved to HSE06's gap, without excitons, local fields, phonons or spin–orbit coupling", "program": "dft", "known_error": "In our tests on 54 crystals with direct gaps over 1.2 eV, it missed the refractive index measured below the gap by 3% on average, while Abbe numbers were about a quarter too high, and absorption near the edge was often only half the measured."}, "notes": ["The onsets share the error of HSE06's gap. In our tests on 150 semiconductors to which it gave 1 to 4 eV, HSE06 missed the measured gap by 0.3 eV on average, and was up to about 1 eV too narrow in ionic ones.", "Coordinates of k are in the reciprocal axes of the conventional cell.", "The remaining notes are on the crystal's structure and ground state.", "The gap in r²SCAN+rVV10 is typically 20 to 30% too narrow, by our tests."], "values": {"refractive_index_at_long_wavelengths": 1.9, "electronic_permittivity": 3.63, "refractive_index_at_589_nm": 1.96, "refractive_index_at_589_nm_by_polarisation": {"along b": 1.89, "at 11° from a": 1.99, "at 26° from c": 1.99}, "birefringence_at_long_wavelengths": 0.088, "birefringence_at_589_nm": 0.102, "abbe_number": 25, "onset_of_direct_absorption_at_1_per_μm_eV": 4.42, "onset_above_band_gap_eV": 0.58, "onset_of_direct_absorption_at_10_per_μm_eV": 4.97, "direct_absorption_at_589_nm_per_μm": 0, "efficiency_of_an_ideal_solar_cell_0.5_μm_thick_by_direct_absorption_percent": 0.0}, "structure": {"cell": {"a": 13.04, "b": 6.716, "c": 9.428, "beta": 126.42}, "sites": [["Rb", "4i", 0.1966, 0, 0.8143], ["K", "4i", 0.4188, 0, 0.6373], ["Si", "4i", 0.1199, 0, 0.1841], ["S", "4g", 0, 0.2411, 0], ["S", "4i", 0.1171, 0, 0.4012], ["S", "4i", 0.2977, 0, 0.2332]], "relaxed_in": "r²SCAN+rVV10", "starting_structure": "a calculated one, made by putting other elements into a structure from the Materials Project or the Crystallography Open Database and relaxing it with the learned potential PET-OMat"}, "ground_state": {"method": "r²SCAN+rVV10", "program": "dft", "energy_above_hull_meV_per_atom": 0, "magnetic_order": "none"}, "notes_on_the_results": {"notes": ["Every transition is moved up by 0.70 eV, which makes the least direct gap 3.92 eV, as in HSE06. The band gap in HSE06 is 3.84 eV, and without phonons nothing is absorbed between the two.", "The transition across r²SCAN+rVV10's least direct gap, at the zone-boundary point k = (1, 0, −0.5), is forbidden or nearly so: its Kane energy 2|p|²/m is under 0.01 eV. The first transition at that point whose mean Kane energy is 1 eV or more lies 1.14 eV higher.", "Direct absorption that is under 1 per μm, but can still matter in a thick piece, begins at the least direct gap of 3.92 eV.", "Some polarisation reaches 1 per μm at 4.30 eV, and at 4.77 eV all of them do, a spread of 0.47 eV. The first polarisation lies at 3° from c and the last at 60° from a, 64° apart.", "Up to 11 eV, the mean ε₂, smoothed by 0.1 eV, has peaks of 2.5 at 5.6 eV and 7.5 at 8.8 eV."]}, "run_times": {"this_property": ["HSE06 single point with band energies (12 atoms, 18 k-points, bands at 5 k-points): 11 s on 16 vCPUs (Intel Xeon).", "r²SCAN+rVV10 single point with independent-particle optics (12 atoms, 60 k-points, 100 bands, k·p interpolation between the k-points): 75 s on 4 vCPUs (Intel Xeon).", "r²SCAN+rVV10 single point with independent-particle optics (12 atoms, 60 k-points, 1 k-point for the optics, 26 empty bands): 45 s on 4 vCPUs (Intel Xeon).", "Together these used 11 vCPU-minutes."]}}